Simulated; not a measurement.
{"formula": "TmFeO3", "space_group": "Pnma", "property": "surface energy and band edges", "of": {"face": "(0 0 1)", "termination": "O, with 2 O at 0.98 Å and Tm at 1.85 Å beneath it as cut"}, "method": {"name": "r²SCAN+U (U = 2.5 eV on Fe) on a slab, with HSE06 for the band edges that are marked so", "program": "our DFT code", "known_error": "Magnets with a gap are untested, and on ten faces of other crystals ionisation energies were on average 0.8 eV too low in r²SCAN and 0.4 eV off in HSE06, and up to 1.7 and 1.1 too low. No slab in those tests had a U."}, "notes": ["The slab was started in the crystal's magnetic order, and no other was tried at the face.", "The band edges are the crystal's own, and leave out the face's states in the gap.", "The moments are sizes, for each element's outermost atoms, however deep those lie. Each is within a sphere whose radius is about 0.4 of its atom's shortest bond, so a change in that bond at the face changes the value by that alone.", "The cut isn't flat, but goes round some atoms.", "The cut breaks 19.0 Fe–O (2.00 to 2.02 Å) and 14.3 Tm–O (2.25 to 2.44 Å) bonds per nm², for the two new faces together.", "With a U, the d or f electrons at a face may have several states, and no other was sought.", "The band edges leave out the 4f levels of Tm, which may really lie in the gap and set the ionisation energy or the affinity.", "The slab is bare and stoichiometric. A learned potential (PET-OMat) chose its cut and starting positions, from which r²SCAN+U relaxed it, with its middle held. A reconstruction may have been missed.", "The remaining notes are on the crystal's structure and ground state.", "Tm is calculated as trivalent, with its 4f electrons held in the core, so their moment and levels are left out. Its PAW file is pslibrary's, regenerated with an added f projector that was set by agreement with VASP.", "Tm's empty 4f level may really lie below the conduction band, and narrow the gap.", "In our tests on oxides, the gap in r²SCAN with a U missed measured ones by 0.5 eV on average, and was about as often too wide as too narrow.", "r²SCAN+U can choose the wrong magnetic order, or give one to a crystal that really has none."], "caution": "Some of these results are doubtful; see the notes after them.", "structure": {"cell": {"a": 5.558, "b": 7.574, "c": 5.207}, "sites": [["Tm", "4c", 0.0724, 0.25, 0.4781], ["Fe", "4a", 0, 0, 0], ["O", "4c", 0.4532, 0.25, 0.6227], ["O", "8d", 0.1934, 0.5626, 0.6898]], "relaxed_in": "r²SCAN+U (U = 2.5 eV on Fe)", "starting_structure": "a measured one from the Crystallography Open Database", "slab": {"atoms": 60, "thickness_A": 15.6, "surface_cell": {"a": 5.56, "b": 7.57, "gamma": 90.0}}}, "values": {"surface_energy_J_per_m2": 1.58, "ionisation_energy_eV": 5.55, "electron_affinity_eV": 2.85, "ionisation_energy_hse06_eV": 6.13, "electron_affinity_hse06_eV": 2.46, "gap_at_face_eV": 2.51, "empty_surface_states_below_conduction_bottom_eV": 0.19, "tensile_surface_stress_averaged_over_directions_N_per_m": 4.9, "outer_atoms_move_out_from_slab_middle_A": {"O": -1.23}, "moment_within_spheres_of_topmost_atoms_μB": {"Fe": 3.78}, "their_moment_within_spheres_in_the_crystal_μB": {"Fe": 3.93}}, "ground_state": {"method": "r²SCAN+U", "program": "our DFT code", "energy_above_hull_meV_per_atom": 0, "magnetic_order_without_4f_moments": "antiferromagnetic"}, "notes_on_the_results": {"notes": ["Relaxing forms new Fe–O bonds of 2.02 Å in place of severed ones.", "It moves O atoms by up to 2.6 Å, so the values are of a face that has rearranged, and may no longer end as it was cut.", "Another cut of this face gives 1.6 J/m²."]}, "run_times": {"this_property": ["The learned potential PET-OMat, first guess at the structure, which DFT may not use (20 atoms): 13 s on 4 vCPUs (AMD EPYC).", "The learned potential PET-OMat, screening and relaxations of candidate slabs, 4 runs: from 92 s (at most 96 atoms, 1 face) to 3.6 min (at most 96 atoms, 11 faces) on 16 vCPUs, summing to 9.9 min.", "Our DFT code, r²SCAN+U relaxation in a fixed cell, 8 runs (spin-polarised, cell with vacuum): from 39 s (40 atoms, 9 k-points, 6 steps) to 2.8 min (120 atoms, 6 k-points, 6 steps) on 16 vCPUs, summing to 12 min.", "Our DFT code, r²SCAN+U single point, 12 runs (spin-polarised, cell with vacuum): from 21 s (40 atoms, 6 k-points) to 1.9 min (120 atoms, 6 k-points) on 16 vCPUs, summing to 8.8 min.", "Our DFT code, r²SCAN+U single point, 3 runs (20 atoms, spin-polarised): from 47 s (60 k-points) to 59 s (54 k-points) on 4 vCPUs (Intel Xeon), summing to 2.6 min.", "Our DFT code, r²SCAN+U single point with band energies, 4 runs (spin-polarised, cell with vacuum): from 80 s (60 atoms, 12 k-points, bands at 22 k-points) to 5.9 min (120 atoms, 6 k-points, bands at 17 k-points) on 16 vCPUs, summing to 10 min.", "Our DFT code, r²SCAN+U single point with band energies (20 atoms, 32 k-points, bands at 1 k-point, spin-polarised): 35 s on 4 vCPUs (Intel Xeon).", "Our DFT code, HSE06 single point, 4 runs (spin-polarised): from 2.3 min (20 atoms, 32 k-points) to 32 min (40 atoms, 6 k-points, cell with vacuum) on 16 vCPUs (AMD EPYC), summing to 84 min.", "Our DFT code, HSE06 single point (80 atoms, 4 k-points, spin-polarised, cell with vacuum): 92 min on 32 vCPUs (Intel Xeon).", "Together these used 82 vCPU-hours.", "These runs were for 4 cuts of its faces together."]}}